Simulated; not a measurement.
{"formula": "MoZnAl2", "space_group": "I4/mmm", "property": "electric field gradients and quadrupole couplings", "method": {"name": "r²SCAN", "program": "dft", "known_error": "In our tests on 74 crystals, 83 quadrupole couplings of various elements lay typically 10% from the measured ones, and within 25% four times in five, though small ones can be far off."}, "notes": ["The gradients are for atoms at rest. Vzz is the tensor's principal value of largest size. A coupling is the size of eQVzz/h, for the isotope's tabulated quadrupole moment Q (Stone, IAEA, INDC(NDS)-0833, 2021)."], "caution": "Some of these results are doubtful; see the notes after them.", "values": {"sites": {"Mo": {"Vzz_1e21_V_per_m2": -13.9, "asymmetry": 0.0, "isotope": "95Mo", "quadrupole_coupling_size_MHz": 7.4, "highest_NQR_line_MHz": 2.22}, "Zn": {"Vzz_1e21_V_per_m2": 7.57, "asymmetry": 0.0, "isotope": "67Zn", "quadrupole_coupling_size_MHz": 22.3, "highest_NQR_line_MHz": 6.7}, "Al": {"Vzz_1e21_V_per_m2": -1.33, "asymmetry": 0.0, "Vzz_axis": "along c", "isotope": "27Al", "quadrupole_coupling_size_MHz": 4.7, "highest_NQR_line_MHz": 1.41}}}, "structure": {"cell": {"a": 3.762, "c": 8.27}, "sites": [["Mo", "2a", 0, 0, 0], ["Zn", "2b", 0, 0, 0.5], ["Al", "4d", 0, 0.5, 0.25]], "relaxed_in": "r²SCAN", "starting_structure": "a calculated one from the Alexandria database"}, "ground_state": {"method": "r²SCAN", "program": "dft", "energy_above_hull_meV_per_atom": 0, "magnetic_order": "none"}, "notes_on_the_results": {"notes": ["By Löwdin's projections, Al's p orbital along the axis of Vzz holds 0.97 electrons, and the two across it 0.74 each on average. These counts move charge from anions to cations, so they compare only between sites with like neighbours, and to about 0.03 electron. In our tests such counts followed large changes of a gradient, but not always those of about 10%.", "At Mo and Zn, a coarser mesh of k-points may change the gradient by up to a quarter, or by 0.04 × 10²¹ V/m² where it is small."]}, "run_times": {"this_property": ["r²SCAN single point with electric field gradients (4 atoms, 18,000 k-points): 9 s on 16 vCPUs (AMD EPYC).", "r²SCAN single point with electric field gradients (4 atoms, 6,912 k-points): 13 s on 4 vCPUs (AMD EPYC).", "r²SCAN single point (4 atoms, 3,888 k-points): 11 s on 4 vCPUs (AMD EPYC).", "Together these used 4.0 vCPU-minutes."]}}